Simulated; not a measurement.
{"formula": "CaI2", "space_group": "P-3m1", "property": "the cohesive energy, and the share of it that comes from correlation", "method": {"name": "AFQMC on cohesion, starting from the crystal as relaxed in r²SCAN+rVV10", "program": "Our DFT code; VASP 6.6.1", "as_run": ["Our DFT code calculated the energy by auxiliary-field quantum Monte Carlo (AFQMC) for the structure that r²SCAN+rVV10 relaxed, in a supercell of 9 atoms at one k-point, with a basis made from PBEsol's orbitals. VASP carried it to the infinite crystal by the random-phase approximation (RPA) on Hartree–Fock orbitals."], "by_quantity": ["cohesive energy: AFQMC"], "in_general": "Auxiliary-field quantum Monte Carlo (AFQMC), without a constraint, in a supercell of up to 168 electrons, carried to the infinite crystal by Hartree–Fock and the random-phase approximation (RPA). It leaves out vibrations and spin–orbit coupling. Our DFT code does the random walk, with harder atomic datasets than a ground state's, at their own cutoff. VASP gives Hartree–Fock and the RPA. Our own scripts choose the supercells, extrapolate in the basis and the k-mesh, and add the parts.", "caveats": ["The error is judged from tests against measurements, the walk's noise and the supercell's shape."]}, "notes": ["Our DFT code calculated the energy by auxiliary-field quantum Monte Carlo (AFQMC) for the structure that r²SCAN+rVV10 relaxed, in a supercell of 9 atoms at one k-point, with a basis made from PBEsol's orbitals. VASP carried it to the infinite crystal by the random-phase approximation (RPA) on Hartree–Fock orbitals.", "All of these leave out spin–orbit coupling, which lowers a free atom of I. That would make a measured cohesive energy lower by up to 0.21 eV per atom, which the error doesn't include.", "The error is judged from tests against measurements, the walk's noise and the supercell's shape. Much of it cancels between two forms of one formula, whose corrections have differed by about 0.02 eV per atom in our runs. The walk had 215 orbitals, and was carried to a complete basis by walking with more for each electron in a cell of 3 atoms."], "structure": {"cell": {"a": 4.468, "c": 6.973}, "sites": [["Ca", "1a", 0, 0, 0], ["I", "2d", "1/3", "2/3", 0.2541]], "relaxed_in": "r²SCAN+rVV10", "starting_structure": "a calculated one from the Materials Project"}, "values": {"cohesive_energy_by_AFQMC_in_eV_per_atom": 3.42, "correction_by_AFQMC_to_the_cohesive_energy_in_eV_per_atom": -0.14, "share_of_the_cohesive_energy_that_comes_from_correlation_in_%": 27}, "notes_on_the_results": {"notes": ["Cohesive energy by AFQMC: 3.42 ± 0.06 eV per atom, from free atoms that are calculated in the same way, without zero-point motion.", "r²SCAN+rVV10 itself gives 3.56 eV per atom, so the correction by AFQMC is −0.14 ± 0.06.", "On the same structure, Hartree–Fock gives 2.48 eV per atom, and with the RPA's correlation on its orbitals it gives 3.22. The walk adds 0.20 to that, since the RPA overstates the free atoms' correlation more than the crystal's. So correlation gives 27 ± 1% of the cohesive energy."], "on_the_method": {"uncertainty_of_the_calculation": {"cohesive energy": "0.06 eV per atom"}}}, "run_times": {"this_calculation": ["Our DFT code, PBEsol ground state (3 atoms, 32 k-points): 1 s on 4 vCPUs (Intel Xeon).", "Our DFT code, free-projection AFQMC energy with its PBEsol orbitals (9 atoms, 1 k-point, 66 correlated electrons, 215 orbitals, statistical error of 0.8 meV per atom): 5.9 min on 32 vCPUs (AMD EPYC).", "Our DFT code, free-projection AFQMC energy with its PBEsol orbitals, 3 runs (3 atoms, 1 k-point, 22 correlated electrons): from 25 s (72 orbitals, statistical error of 0.8 meV per atom) to 5.7 min (253 orbitals, statistical error of 1.3 meV per atom) on 16 vCPUs (AMD EPYC), summing to 7.5 min."]}}